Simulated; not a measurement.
{"formula": "Sm3NiAlS7", "space_group": "P6_3", "property": "magnetic ordering temperature, exchange couplings and magnons", "method": {"name": "r²SCAN linear response, with a classical Monte Carlo", "program": "Our DFT code and UppASD 6.0.2"}, "notes": ["These values belong to the calculated collinear order, which may well not be the real one, and another order would have others.", "The spins are turned slightly, with all the electrons free to relax, and the energy is mapped on E = −Σ J e·e over pairs of unit vectors, so a positive J favours parallel spins.", "The model leaves out anisotropy, which can hold a collinear order against a small gain.", "The Curie–Weiss temperature is much rougher than an ordering temperature, and can have the wrong sign where couplings compete.", "A coupling's neighbours are the number of such pairs that an atom of its first site has, on average.", "With the same couplings, quantum spins S would have mean-field and Curie–Weiss temperatures (S + 1)/S times as large as these classical ones.", "The remaining notes are on the crystal's structure and ground state.", "Sm is calculated as trivalent, with its 4f electrons held in the core, so their moment and levels are left out. Its PAW file is pslibrary's, regenerated with an added f projector that was set by agreement with VASP.", "Sm's empty 4f level may really lie below the conduction band, and narrow the gap.", "r²SCAN can choose the wrong magnetic order, or give one to a crystal that really has none."], "caution": "Some of these results are doubtful; see the notes after them.", "structure": {"cell": {"a": 9.74, "c": 6.185}, "sites": [["Sm", "6c", 0.1554, 0.3763, 0], ["Ni", "2a", 0, 0, 0.3268], ["Al", "2b", "1/3", "2/3", 0.4242], ["S", "2b", "1/3", "2/3", 0.784], ["S", "6c", 0.0976, 0.2287, 0.5879], ["S", "6c", 0.0922, 0.5691, 0.276]], "relaxed_in": "r²SCAN", "starting_structure": "a calculated one from the Materials Project"}, "values": {"neel_temperature_without_4f_moments_K": null, "mean_field_temperature_without_4f_moments_K": null, "curie_weiss_temperature_without_4f_moments_K": -99, "model_keeps_the_order": false, "magnon_bandwidth_meV": null, "mean_spins_with_what_they_induce_μB": {"Ni": 1.93}, "chief_couplings": [{"pair": "Ni–Ni", "distance_Å": 3.09, "neighbours": 2, "spins": "opposed", "J_meV": -12.8}, {"pair": "Ni–Ni", "distance_Å": 6.18, "neighbours": 2, "spins": "parallel", "J_meV": 0.25}, {"pair": "Ni–Ni", "distance_Å": 9.74, "neighbours": 6, "spins": "parallel", "J_meV": -0.07}]}, "ground_state": {"method": "r²SCAN", "program": "our DFT code", "energy_above_hull_meV_per_atom": 0, "magnetic_order_without_4f_moments": "antiferromagnetic"}, "notes_on_the_results": {"notes": ["In this calculation it is an insulator. The 4f spins of Sm are left out, since those electrons are held in the core. So these results are for the other spins alone. In the real crystal the 4f spins couple to those, which can change the order, its temperature and its magnons, most where the other spins' own couplings are weak.", "All of one atom's couplings add up to: Ni +25.9 meV. In such a sum each counts as positive where it favours this order. The model fades them out between 7 and 14 Å, and each sum is of the faded ones, though the chief couplings are given whole. In the model, parallel spins lie 26 meV per spin above this order, with the structure held.", "Cooled in UppASD, the model ends in a spiral or canted state, 0.21 meV per spin below this order. That gain is 1.6% of the cooled state's energy. In that state the Ni–Ni pairs at 9.74 Å that are parallel in this order have a mean cosine of −0.50, and the Ni–Ni pairs at 11.54 Å that are parallel in this order have a mean cosine of −0.50.", "In a classical Monte Carlo (UppASD) the cooled state orders at 9.5 K, against 102 K in mean field. Since that state isn't the collinear order that was calculated, neither of its temperatures is given as a value. Its couplings of over a twentieth of the strongest join the spins only into chains. The Monte Carlo's figure then rests on what little holds the order together, and on the shape of the sample that was simulated, so it isn't given as a value. Whether and where the real crystal orders would also depend on quantum fluctuations and on the anisotropy, which is left out.", "The response is on a k-mesh of 45 points, with a smearing of 0.05 eV.", "For Cr, Mn, Fe and Ni, r²SCAN's couplings are usually too strong (judging by Alaei et al., arXiv:2504.15764). Classical spins order too low, which partly hides that in the temperature.", "The remaining notes are on the crystal's structure and ground state.", "Without a U, the gap in r²SCAN of a compound with moments on an open d shell can be several times too narrow."]}, "run_times": {"this_property": ["Our DFT code, r²SCAN single point (24 atoms, 45 k-points, spin-polarised, light settings): 18 s on 16 vCPUs (AMD EPYC).", "Our DFT code, r²SCAN single point with exchange couplings (24 atoms, 45 k-points, spin-polarised): 2.5 min on 16 vCPUs (Intel Xeon).", "UppASD, classical Heisenberg Monte Carlo temperature scan with the model's ground state (2 spins and 50 couplings per cell, supercells of some thousands of spins): 2.1 min on 2 vCPUs (AMD EPYC).", "Together these used 49 vCPU-minutes."]}}